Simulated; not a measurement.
{"series": "Responses to fields and strains: ZrO2 with n Si on cation sites, in a cell of 32 formula units, with the dopants filling adjacent cation planes in turn, normal to the polar phase's b axis, stress-free", "what_changes": "the number n", "about": "These values are gathered from the members' own records, and the series may have further members that aren't given here. A pair of members is compared in the methods that have both. The methods disagree on it if two put it in opposite orders, each by more than any stated margin, and it's otherwise too close to tell if one is within that margin. Signs are counted likewise. A percentage is null where the mean size is within the margin. Agreement between methods doesn't show that they're right.", "quantities": [{"quantity": "the polar phase's mean static permittivity", "methods_and_checks": ["DFT, for one domain at 0 K, from structures that the learned potential PET-MAD proposed. Each functional has its own relaxations. Against measurements, the static permittivity of stress-free cells in r²SCAN+rVV10 had errors of −31 to +145% (8 values) in HfO2 and its alloys and −11 to +27% (6 values) in ZrO2 and its alloys."], "members": [{"member": "n = 0 (Zr32O64)", "r²SCAN+rVV10": 25.0, "r²SCAN": 25.8, "PBEsol": 26.4, "LDA": 24.5, "HSE06": 24.8}, {"member": "n = 2 (Zr30Si2O64)", "r²SCAN+rVV10": 28.0, "r²SCAN": 29.7, "PBEsol": 28.9, "LDA": 27.7, "HSE06": 28.3}, {"member": "n = 4 (Zr28Si4O64)", "note": "No value in r²SCAN+rVV10. It relaxed to a structure nearer to the tetragonal phase."}], "agreement": {"margin": 0.3, "all methods": {"on_each_member's_sign": {"agree": 2, "disagree": 0}, "on_each_pair's_order": {"agree": 1, "disagree": 0}}, "r²SCAN against r²SCAN+rVV10": {"on_each_member's_sign": {"agree": 2, "disagree": 0}, "on_each_pair's_order": {"agree": 1, "disagree": 0}, "mean_difference": 1.25, "mean_absolute_difference_as_percent_of_the_mean_size": 4.7, "mean_absolute_difference_in_changes_between_members_as_percent_of_their_mean_size": 30.0}, "PBEsol against r²SCAN+rVV10": {"on_each_member's_sign": {"agree": 2, "disagree": 0}, "on_each_pair's_order": {"agree": 1, "disagree": 0}, "mean_difference": 1.15, "mean_absolute_difference_as_percent_of_the_mean_size": 4.3, "mean_absolute_difference_in_changes_between_members_as_percent_of_their_mean_size": 16.7}, "LDA against r²SCAN+rVV10": {"on_each_member's_sign": {"agree": 2, "disagree": 0}, "on_each_pair's_order": {"agree": 1, "disagree": 0}, "mean_difference": -0.4, "mean_absolute_difference_as_percent_of_the_mean_size": 1.5, "mean_absolute_difference_in_changes_between_members_as_percent_of_their_mean_size": 6.7}, "HSE06 against r²SCAN+rVV10": {"on_each_member's_sign": {"agree": 2, "disagree": 0}, "on_each_pair's_order": {"agree": 1, "disagree": 0}, "mean_difference": 0.05, "mean_absolute_difference_as_percent_of_the_mean_size": 0.9, "mean_absolute_difference_in_changes_between_members_as_percent_of_their_mean_size": 16.7}}}, {"quantity": "the polar phase's e33, in C/m²", "methods_and_checks": ["DFT, for one domain at 0 K, from structures that the learned potential PET-MAD proposed. Each functional has its own relaxations. Signs are for an axis along the polarisation, as counted from the fluorite structure. This quantity wasn't checked against measurements in HfO2 or ZrO2."], "members": [{"member": "n = 0 (Zr32O64)", "r²SCAN+rVV10": -1.66, "r²SCAN": -1.48, "PBEsol": -1.56, "LDA": -1.78, "HSE06": -1.41}, {"member": "n = 2 (Zr30Si2O64)", "r²SCAN+rVV10": -2.17, "r²SCAN": -1.97, "PBEsol": -2.09, "LDA": -2.51, "HSE06": -1.93}, {"member": "n = 4 (Zr28Si4O64)", "note": "No value in r²SCAN+rVV10. It relaxed to a structure nearer to the tetragonal phase."}], "agreement": {"margin": 0.015, "all methods": {"on_each_member's_sign": {"agree": 2, "disagree": 0}, "on_each_pair's_order": {"agree": 1, "disagree": 0}}, "r²SCAN against r²SCAN+rVV10": {"on_each_member's_sign": {"agree": 2, "disagree": 0}, "on_each_pair's_order": {"agree": 1, "disagree": 0}, "mean_difference": 0.19, "mean_absolute_difference_as_percent_of_the_mean_size": 9.9, "mean_absolute_difference_in_changes_between_members_as_percent_of_their_mean_size": 3.9}, "PBEsol against r²SCAN+rVV10": {"on_each_member's_sign": {"agree": 2, "disagree": 0}, "on_each_pair's_order": {"agree": 1, "disagree": 0}, "mean_difference": 0.09, "mean_absolute_difference_as_percent_of_the_mean_size": 4.7, "mean_absolute_difference_in_changes_between_members_as_percent_of_their_mean_size": 3.9}, "LDA against r²SCAN+rVV10": {"on_each_member's_sign": {"agree": 2, "disagree": 0}, "on_each_pair's_order": {"agree": 1, "disagree": 0}, "mean_difference": -0.23, "mean_absolute_difference_as_percent_of_the_mean_size": 12.0, "mean_absolute_difference_in_changes_between_members_as_percent_of_their_mean_size": 43.1}, "HSE06 against r²SCAN+rVV10": {"on_each_member's_sign": {"agree": 2, "disagree": 0}, "on_each_pair's_order": {"agree": 1, "disagree": 0}, "mean_difference": 0.245, "mean_absolute_difference_as_percent_of_the_mean_size": 12.8, "mean_absolute_difference_in_changes_between_members_as_percent_of_their_mean_size": 2.0}}}, {"quantity": "the polar phase's d33 with its plane clamped, in pm/V", "methods_and_checks": ["DFT, for one domain at 0 K, from structures that the learned potential PET-MAD proposed. Each functional has its own relaxations. Signs are for an axis along the polarisation, as counted from the fluorite structure. This quantity wasn't checked against measurements in HfO2 or ZrO2."], "members": [{"member": "n = 0 (Zr32O64)", "r²SCAN+rVV10": -4.43, "r²SCAN": -3.9, "PBEsol": -4.29, "LDA": -4.76, "HSE06": -3.56}, {"member": "n = 2 (Zr30Si2O64)", "r²SCAN+rVV10": -6.2, "r²SCAN": -5.81, "PBEsol": -6.14, "LDA": -7.07, "HSE06": -5.77}, {"member": "n = 4 (Zr28Si4O64)", "note": "No value in r²SCAN+rVV10. It relaxed to a structure nearer to the tetragonal phase."}], "agreement": {"margin": 0.05, "all methods": {"on_each_member's_sign": {"agree": 2, "disagree": 0}, "on_each_pair's_order": {"agree": 1, "disagree": 0}}, "r²SCAN against r²SCAN+rVV10": {"on_each_member's_sign": {"agree": 2, "disagree": 0}, "on_each_pair's_order": {"agree": 1, "disagree": 0}, "mean_difference": 0.46, "mean_absolute_difference_as_percent_of_the_mean_size": 8.7, "mean_absolute_difference_in_changes_between_members_as_percent_of_their_mean_size": 7.9}, "PBEsol against r²SCAN+rVV10": {"on_each_member's_sign": {"agree": 2, "disagree": 0}, "on_each_pair's_order": {"agree": 1, "disagree": 0}, "mean_difference": 0.1, "mean_absolute_difference_as_percent_of_the_mean_size": 1.9, "mean_absolute_difference_in_changes_between_members_as_percent_of_their_mean_size": 4.5}, "LDA against r²SCAN+rVV10": {"on_each_member's_sign": {"agree": 2, "disagree": 0}, "on_each_pair's_order": {"agree": 1, "disagree": 0}, "mean_difference": -0.6, "mean_absolute_difference_as_percent_of_the_mean_size": 11.3, "mean_absolute_difference_in_changes_between_members_as_percent_of_their_mean_size": 30.5}, "HSE06 against r²SCAN+rVV10": {"on_each_member's_sign": {"agree": 2, "disagree": 0}, "on_each_pair's_order": {"agree": 1, "disagree": 0}, "mean_difference": 0.65, "mean_absolute_difference_as_percent_of_the_mean_size": 12.2, "mean_absolute_difference_in_changes_between_members_as_percent_of_their_mean_size": 24.9}}}, {"quantity": "the tetragonal phase's mean static permittivity", "methods_and_checks": ["DFT, for one domain at 0 K, from structures that the learned potential PET-MAD proposed. Each functional has its own relaxations. Against measurements, the static permittivity of stress-free cells in r²SCAN+rVV10 had errors of −31 to +145% (8 values) in HfO2 and its alloys and −11 to +27% (6 values) in ZrO2 and its alloys."], "members": [{"member": "n = 0 (Zr32O64)", "r²SCAN+rVV10": 48.7, "r²SCAN": 56.8, "PBEsol": 51.5, "LDA": 40.2, "HSE06": 52.3}, {"member": "n = 2 (Zr30Si2O64)", "r²SCAN+rVV10": 35.5, "r²SCAN": 40.1, "PBEsol": 37.0, "LDA": 31.6, "HSE06": 38.0}, {"member": "n = 4 (Zr28Si4O64)", "r²SCAN+rVV10": 28.6, "r²SCAN": 31.0, "PBEsol": 30.2, "LDA": 27.9, "HSE06": 29.1}], "agreement": {"margin": 0.4, "all methods": {"on_each_member's_sign": {"agree": 3, "disagree": 0}, "on_each_pair's_order": {"agree": 3, "disagree": 0}}, "r²SCAN against r²SCAN+rVV10": {"on_each_member's_sign": {"agree": 3, "disagree": 0}, "on_each_pair's_order": {"agree": 3, "disagree": 0}, "mean_difference": 5.03, "mean_absolute_difference_as_percent_of_the_mean_size": 13.4, "mean_absolute_difference_in_changes_between_members_as_percent_of_their_mean_size": 28.4}, "PBEsol against r²SCAN+rVV10": {"on_each_member's_sign": {"agree": 3, "disagree": 0}, "on_each_pair's_order": {"agree": 3, "disagree": 0}, "mean_difference": 1.97, "mean_absolute_difference_as_percent_of_the_mean_size": 5.2, "mean_absolute_difference_in_changes_between_members_as_percent_of_their_mean_size": 6.5}, "LDA against r²SCAN+rVV10": {"on_each_member's_sign": {"agree": 3, "disagree": 0}, "on_each_pair's_order": {"agree": 3, "disagree": 0}, "mean_difference": -4.37, "mean_absolute_difference_as_percent_of_the_mean_size": 11.6, "mean_absolute_difference_in_changes_between_members_as_percent_of_their_mean_size": 38.8}, "HSE06 against r²SCAN+rVV10": {"on_each_member's_sign": {"agree": 3, "disagree": 0}, "on_each_pair's_order": {"agree": 3, "disagree": 0}, "mean_difference": 2.2, "mean_absolute_difference_as_percent_of_the_mean_size": 5.9, "mean_absolute_difference_in_changes_between_members_as_percent_of_their_mean_size": 15.4}}}, {"quantity": "the monoclinic phase's mean static permittivity", "methods_and_checks": ["DFT, for one domain at 0 K, from structures that the learned potential PET-MAD proposed. Each functional has its own relaxations. Against measurements, the static permittivity of stress-free cells in r²SCAN+rVV10 had errors of −31 to +145% (8 values) in HfO2 and its alloys and −11 to +27% (6 values) in ZrO2 and its alloys."], "members": [{"member": "n = 0 (Zr32O64)", "r²SCAN+rVV10": 19.8, "r²SCAN": 20.1, "PBEsol": 20.6, "LDA": 19.5, "HSE06": 19.2}, {"member": "n = 2 (Zr30Si2O64)", "note": "In r²SCAN+rVV10 and r²SCAN the monoclinic cell lies 25 to 26% of the way from the pure phase to the tetragonal phase, so its permittivity can be far from an undistorted one's.", "r²SCAN+rVV10": 19.0, "r²SCAN": 19.3, "PBEsol": 19.6, "LDA": 18.6, "HSE06": 18.6}, {"member": "n = 4 (Zr28Si4O64)", "note": "No value in r²SCAN+rVV10. It relaxed to a structure nearer to the tetragonal phase."}], "agreement": {"margin": 0.2, "all methods": {"on_each_member's_sign": {"agree": 2, "disagree": 0}, "on_each_pair's_order": {"agree": 1, "disagree": 0}}, "r²SCAN against r²SCAN+rVV10": {"on_each_member's_sign": {"agree": 2, "disagree": 0}, "on_each_pair's_order": {"agree": 1, "disagree": 0}, "mean_difference": 0.3, "mean_absolute_difference_as_percent_of_the_mean_size": 1.5, "mean_absolute_difference_in_changes_between_members_as_percent_of_their_mean_size": 0.0}, "PBEsol against r²SCAN+rVV10": {"on_each_member's_sign": {"agree": 2, "disagree": 0}, "on_each_pair's_order": {"agree": 1, "disagree": 0}, "mean_difference": 0.7, "mean_absolute_difference_as_percent_of_the_mean_size": 3.6, "mean_absolute_difference_in_changes_between_members_as_percent_of_their_mean_size": 25.0}, "LDA against r²SCAN+rVV10": {"on_each_member's_sign": {"agree": 2, "disagree": 0}, "on_each_pair's_order": {"agree": 1, "disagree": 0}, "mean_difference": -0.35, "mean_absolute_difference_as_percent_of_the_mean_size": 1.8, "mean_absolute_difference_in_changes_between_members_as_percent_of_their_mean_size": 12.5}, "HSE06 against r²SCAN+rVV10": {"on_each_member's_sign": {"agree": 2, "disagree": 0}, "on_each_pair's_order": {"agree": 1, "disagree": 0}, "mean_difference": -0.5, "mean_absolute_difference_as_percent_of_the_mean_size": 2.6, "mean_absolute_difference_in_changes_between_members_as_percent_of_their_mean_size": 25.0}}}]}